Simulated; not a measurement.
{"formula": "Ba4Ga4Al", "space_group": "P4_2/n", "property": "relaxed structure and formation energy", "method": {"name": "r²SCAN", "program": "dft", "known_error": "On alloys and other crystals with few anions or none in our tests, it missed measured formation enthalpies by 0.05 eV per atom and volumes by 1.5% on average. Its competing phases and elements may have used any of our builds. Put on one zero, their energies agreed within 0.13 meV per atom in nine of ten, but about one magnetic run in fifty ended in another state."}, "notes": ["A learned potential took the relaxation's first steps, and DFT finished it. No distortion of lower symmetry was looked for, except any that an order of spins or orbitals brings, so the crystal may be unstable against one.", "The states at the Fermi level are averaged over about 0.1 eV.", "The formation energy is relative to bcc Ba, α-Ga and fcc Al.", "Our list of phases has no other structure of this formula, so none was compared."], "structure": {"origin_choice": 2, "cell": {"a": 10.223, "c": 5.874}, "sites": [["Ba", "8g", 0.0545, 0.6542, 0.635], ["Ga", "8g", 0.1097, 0.2905, 0.8835], ["Al", "2a", 0.25, 0.25, 0.25]], "relaxed_in": "r²SCAN", "before_relaxation": {"source": "a calculated one from the Alexandria database", "space_group": "P4_2/n", "origin_choice": 2, "cell": {"a": 10.168, "c": 5.97}, "sites": [["Ba", "8g", 0.0539, 0.6614, 0.6295], ["Ga", "8g", 0.1039, 0.2898, 0.8842], ["Al", "2a", 0.25, 0.25, 0.25]]}}, "values": {"formation_energy_eV_per_atom": -0.377, "energy_above_hull_meV_per_atom": 103, "cohesive_energy_eV_per_atom": 2.94, "band_gap_eV": 0.0, "states_at_fermi_level_per_eV_per_atom": 0.34, "unenhanced_sommerfeld_coefficient_mJ_per_K2_per_mol_of_atoms": 0.79, "density_g_per_cm3": 4.63, "volume_Å3_per_atom": 34.1, "magnetic_order": "antiferromagnetic", "kind_of_order_is_decided_in_this_method": true, "net_moment_μB_per_formula_unit": 0.0, "dimensions_of_bonding": 3, "is_polar": false, "nearest_neighbours_Å": {"Ga–Al": 2.62, "Ba–Al": 3.33}, "neighbours": {"Ba": "1 Al at 3.33 Å, 6 Ga at 3.34 to 4.03 Å and 5 Ba (1 at 3.70 and 4 at 4.31 Å)", "Ga": "1 Al at 2.62 Å, 3 Ga (2 at 2.63 and 1 at 2.99 Å) and 6 Ba at 3.34 to 4.03 Å [1 more Al at 4.01 Å]", "Al": "4 Ga at 2.62 Å and 4 Ba at 3.33 Å"}, "lowest_mixture_of_other_formulas": [{"formula": "Ba5Ga6", "space_group": "P6_3/mcm", "share_of_atoms": 0.533, "formation_energy_eV_per_atom": -0.515, "structure_is_from": "the Materials Project"}, {"formula": "Ba3Ga2Al3", "space_group": "P6_3/mmc", "share_of_atoms": 0.296, "formation_energy_eV_per_atom": -0.426, "structure_is_from": "the Materials Project"}, {"formula": "Ba8Ga7", "space_group": "P2_13", "share_of_atoms": 0.171, "formation_energy_eV_per_atom": -0.468, "structure_is_from": "the Materials Project"}], "energy_above_that_mixture_meV_per_atom": 103}, "notes_on_the_results": {"notes": ["The hull is built from a list of measured and predicted phases of these elements, in the same method. Most of those were relaxed by a learned potential and then loosely by DFT, which in a few left the potential's cell as it was. Unlike the crystal, the competing phases and elements weren't searched for opposed orders of spins that no one atom holds, which could lower some of them.", "Each spin is spread over several atoms or lies between them. The spin density's absolute value adds up to 1.24 μB per formula unit, and the moments within atomic spheres, without their signs, to 0.18. The state that counts as parallel spins has a net moment of 1.23 μB per formula unit. DFT often gives a metal weak moments that the real one lacks, so this one's may not be real."]}, "run_times": {"relaxation_and_ground_state": ["The learned potential PET-MAD, first guess at the structure, which DFT may not use (18 atoms): 11 s on 4 vCPUs (AMD EPYC).", "r²SCAN single point, 2 runs (18 atoms): 27 s (54 k-points, light settings) and 30 s (16 k-points, spin-polarised) on 4 vCPUs (Intel Xeon).", "r²SCAN single point, 9 runs (18 atoms): from 14 s to 42 s (both of those: 54 k-points, spin-polarised, light settings) on 16 vCPUs (Intel Xeon), summing to 4.3 min.", "r²SCAN relaxation, 2 runs (18 atoms, 72 k-points): 22 s (5 steps) and 81 s (spin-polarised, 6 steps) on 16 vCPUs (Intel Xeon).", "r²SCAN single point, 26 runs (spin-polarised): from 7 s (18 atoms, 24 k-points, light settings) to 6.2 min (18 atoms, 160 k-points) on 16 vCPUs (Intel Xeon), summing to 34 min.", "r²SCAN single point with band energies (36 atoms, 80 k-points, bands at 36 k-points, spin-polarised): 3.2 min on 16 vCPUs (Intel Xeon).", "Together these used 12 vCPU-hours."]}}